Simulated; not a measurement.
{"formula": "CaLa2TiO6", "space_group": "P2_1/c", "property": "surface energy and band edges", "of": {"face": "(0 1 0)", "termination": "O, with O at 0.23 Å and LaO at 1.02 Å beneath it as cut"}, "method": {"name": "r²SCAN on a slab, with HSE06 for the band edges that are marked so", "program": "dft", "known_error": "In our tests on ten faces, ionisation energies were on average 0.4 eV off in HSE06 and 0.8 in r²SCAN, and up to 1.1 and 1.7 too low (MgO), and seven faces' affinities 0.3 and 0.4 eV off on average, and up to 0.9 and 1.2; the surface energy is untested."}, "notes": ["The band edges are the crystal's own, and leave out the face's states in the gap.", "The cut breaks 13.0 La–O (2.49 to 2.73 Å), 4.3 Ca–O (2.29 Å) and 4.3 Ti–O (1.99 Å) bonds per nm², for the two new faces together.", "The slab is bare and stoichiometric. A learned potential (PET-OMat) chose its cut and starting positions, from which r²SCAN relaxed it, with its middle held. A reconstruction may have been missed.", "The remaining notes are on the crystal's structure and ground state.", "In a wide-gap oxide of Ti, V, Nb, Ta, Mo or W, the gap in r²SCAN is typically 0 to 15% below the measured edge of absorption, by our tests."], "structure": {"cell": {"a": 5.677, "b": 5.876, "c": 9.906, "beta": 124.73}, "sites": [["Ca", "2a", 0, 0, 0], ["La", "4e", 0.2616, 0.0514, 0.7481], ["Ti", "2d", 0.5, 0, 0.5], ["O", "4e", 0.164, 0.0421, 0.2707], ["O", "4e", 0.2713, 0.6818, 0.0517], ["O", "4e", 0.3837, 0.2202, 0.0619]], "relaxed_in": "r²SCAN", "starting_structure": "a calculated one from the Alexandria database", "slab": {"atoms": 60, "thickness_A": 17.6, "surface_cell": {"a": 5.68, "b": 8.14, "gamma": 90.2}}}, "values": {"surface_energy_J_per_m2": 0.99, "ionisation_energy_eV": 6.03, "electron_affinity_eV": 2.33, "ionisation_energy_hse06_eV": 6.75, "electron_affinity_hse06_eV": 1.77, "gap_at_face_eV": 3.33, "filled_surface_states_above_valence_top_eV": 0.37, "tensile_surface_stress_averaged_over_directions_N_per_m": 0.8, "outer_atoms_move_out_from_slab_middle_A": {"O": -0.37}}, "ground_state": {"method": "r²SCAN", "program": "dft", "energy_above_hull_meV_per_atom": 6, "magnetic_order": "none"}, "run_times": {"this_property": ["The learned potential PET-OMat, first guess at the structure, which DFT may not use (20 atoms): 9 s on 4 vCPUs (Intel Xeon).", "The learned potential PET-OMat, screening and relaxations of candidate slabs, 4 runs (at most 128 atoms): from 1.8 min (1 face) to 9.2 min (14 faces) on 16 vCPUs (AMD EPYC), summing to 15 min.", "r²SCAN relaxation in a fixed cell, 6 runs (cell with vacuum): from 21 s (60 atoms, 6 k-points, 8 steps) to 68 s (120 atoms, 4 k-points, 6 steps) on 16 vCPUs, summing to 4.0 min.", "r²SCAN single point, 9 runs: from 11 s (40 atoms, 24 k-points) to 3.3 min (120 atoms, 8 k-points, cell with vacuum) on 16 vCPUs (Intel Xeon), summing to 9.0 min.", "r²SCAN single point, 5 runs: from 18 s (20 atoms, 60 k-points) to 49 s (40 atoms, 6 k-points, cell with vacuum) on 4 vCPUs (Intel Xeon), summing to 2.9 min.", "r²SCAN single point with band energies, 3 runs (cell with vacuum): from 98 s (60 atoms, 12 k-points, bands at 22 k-points) to 3.7 min (120 atoms, 6 k-points, bands at 17 k-points) on 16 vCPUs (Intel Xeon), summing to 7.3 min.", "r²SCAN single point with band energies, 2 runs (20 atoms, bands at 1 k-point): 13 s (36 k-points) and 19 s (24 k-points) on 4 vCPUs (Intel Xeon).", "HSE06 single point with band energies (20 atoms, 24 k-points, bands at 3 k-points): 27 s on 16 vCPUs (Intel Xeon).", "HSE06 single point, 3 runs (cell with vacuum): from 72 s (40 atoms, 6 k-points) to 3.6 min (80 atoms, 4 k-points) on 16 vCPUs (Intel Xeon), summing to 6.8 min.", "Together these used 12 vCPU-hours.", "These runs were for 4 cuts of its faces together."]}}